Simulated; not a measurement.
{"material": "amorphous As₃₆S₃₃Se₃₁", "nominal_atomic_percent": {"As": 36.0, "S": 33.0, "Se": 31.0}, "how_its_cells_were_made": "A learned potential (a NEP) cooled 6 melts of about 100 atoms (starting temperature 1200 K) at 0.7 K/ps, under 0.3 GPa, and another, PET-MAD, annealed them. VASP, in r²SCAN+rVV10 without spin, then relaxed each glass's atoms and volume at 0 K. The melts were cooled under a load, which was chosen to bring six trial glasses near their measured densities. So fast a quench leaves more disorder than a real glass has, and the composition may really crystallise or unmix.", "cell": "Number 3 of 6. One cell's values scatter about the glass's.", "atoms_in_the_cell": {"As": 36, "S": 33, "Se": 31}, "structure": {"method": "A learned potential's quench, last relaxed in r²SCAN+rVV10 by our DFT code.", "cubic_cell_side_angstrom": 14.073, "positions_angstrom": {"As": [[0.65, 10.44, 12.89], [9.49, 12.93, 13.16], [8.49, 3.53, 9.33], [12.57, 12.36, 0.1], [0.18, 5.04, 1.58], [13.05, 9.2, 9.87], [6.66, 8.23, 13.98], [10.87, 2.81, 12.08], [2.79, 6.0, 8.01], [5.06, 3.98, 9.04], [4.85, 10.45, 11.74], [11.93, 8.59, 2.64], [5.65, 1.2, 3.33], [3.57, 6.55, 1.09], [9.41, 11.57, 2.67], [13.15, 6.06, 8.44], [7.45, 3.47, 0.59], [11.19, 8.6, 7.01], [8.88, 13.92, 7.04], [11.19, 2.64, 7.51], [9.2, 6.17, 1.33], [4.87, 4.68, 3.65], [0.44, 7.8, 4.89], [6.64, 10.01, 3.5], [13.95, 1.96, 12.52], [3.45, 9.15, 6.67], [12.66, 14.05, 5.74], [8.57, 10.66, 6.0], [6.27, 9.06, 8.78], [3.16, 10.44, 3.26], [1.97, 13.49, 6.32], [5.35, 14.04, 6.48], [13.99, 3.45, 4.33], [6.84, 1.01, 12.33], [2.24, 12.78, 0.63], [2.86, 0.78, 11.05]], "S": [[2.27, 10.52, 0.39], [0.14, 8.32, 2.67], [12.27, 1.32, 11.1], [4.13, 4.47, 7.01], [8.47, 9.55, 2.15], [1.08, 13.4, 11.12], [3.57, 1.1, 13.22], [5.65, 12.1, 10.3], [4.65, 2.88, 2.26], [1.45, 11.79, 7.75], [5.46, 8.08, 6.92], [5.59, 6.08, 2.04], [3.01, 4.84, 13.73], [0.25, 8.01, 8.38], [10.36, 11.25, 4.74], [13.54, 12.51, 2.63], [13.32, 0.27, 3.34], [13.75, 11.14, 6.99], [1.35, 5.07, 3.59], [3.55, 5.31, 10.06], [12.65, 3.76, 2.55], [9.01, 8.48, 6.45], [0.27, 0.92, 6.86], [0.97, 8.25, 12.36], [9.23, 3.65, 7.17], [10.52, 0.63, 8.39], [4.22, 13.28, 13.66], [13.13, 7.86, 11.7], [3.51, 0.13, 7.84], [9.68, 4.01, 0.78], [4.97, 9.84, 1.97], [4.65, 1.73, 5.27], [1.47, 2.52, 10.95]], "Se": [[0.06, 10.24, 4.98], [2.91, 7.64, 4.85], [6.89, 0.8, 8.16], [4.24, 11.04, 5.32], [1.19, 1.47, 3.43], [11.76, 6.32, 6.43], [4.35, 8.7, 10.2], [1.69, 3.36, 0.67], [11.65, 10.09, 0.68], [9.25, 11.74, 8.07], [6.99, 3.4, 12.22], [7.03, 5.42, 9.06], [11.5, 6.86, 0.98], [4.5, 7.43, 13.12], [11.34, 1.93, 5.18], [7.05, 4.28, 4.69], [3.04, 12.84, 2.9], [8.27, 6.62, 13.19], [1.8, 11.31, 10.91], [10.82, 8.4, 9.39], [12.87, 4.08, 12.82], [7.15, 9.84, 12.25], [7.8, 2.37, 3.59], [10.99, 0.04, 0.6], [11.27, 11.76, 12.07], [5.44, 11.29, 8.27], [7.19, 12.37, 3.31], [0.82, 4.66, 7.52], [7.56, 1.06, 0.59], [8.97, 0.34, 11.34], [10.46, 4.48, 10.33]]}}, "density": {"method": "The volume that VASP's r²SCAN+rVV10 gave after the learned potential's quench.", "known_error": "It was about 4% under the measured density in 32 chalcogenide glasses and films.", "g_per_cm3": 3.7}, "thermal_conductivity": {"method": "Calculated by the harmonic theory of Allen and Feldman, in r²SCAN+rVV10 without spin, by our plane-wave PAW DFT code. That relaxed the cell's atoms again at its volume, to 0.003 eV/Å, and found its force constants by perturbation theory, at 300 eV and Γ. They were interpolated to 4×4×4 wavevectors, with the long-ranged forces of the Born charges. A mode's diffusivity sums its couplings to the others by the heat flux, and we gave that sum's delta function a Gaussian's standard deviation of 0.48 meV, which is four spacings of the lower half of the modes. The modes have Bose–Einstein statistics, and the structure is frozen at every temperature. Anharmonicity, the long free paths of sound waves, any electrons' heat and a film's interfaces are left out.", "known_error": "It usually reads low, and it failed its check on changes. For about 35 chalcogenide glasses and films at room temperature, it gave a median of about 0.75 of the measured value, and 0.6 to 1.15 for eight in ten. Most bulk selenides read about 0.7, as did Ge₂Sb₂Te₅, the best-measured film, while one laboratory's films and two Te-rich glasses mostly read high. It followed the changes among bulk Ge–Ga–Se glasses, but among like tellurides it did worse than assuming none. Other temperatures are unchecked, and many such glasses soften or crystallise below 600 K.", "cautions": ["Some of these results are doubtful; see the notes after them."], "at_300_k_w_per_m_k": 0.164, "along_x_y_and_z_at_300_k_w_per_m_k": [0.173, 0.153, 0.167], "by_temperature_w_per_m_k": {"100 K": 0.146, "150 K": 0.156, "200 K": 0.16, "250 K": 0.163, "300 K": 0.164, "400 K": 0.166, "500 K": 0.166, "600 K": 0.167}, "notes_on_the_results": {"cautions": ["In this cell, some interpolated modes away from Γ are imaginary, and are left out."]}}, "dielectric_response": {"method": "Perturbation theory in r²SCAN+rVV10 by our DFT code, on one shifted k-point, with the ions' part from the harmonic modes at Γ. One soft mode can dominate that part in a cell.", "known_error": "These weren't checked against measurements, and defect levels in a quenched cell's gap can inflate them. In 99 chalcogenide cells the electronic constant was a median 6% above that of a method in VASP, and the static one 9%.", "electronic_dielectric_constant": 7.04, "static_dielectric_constant": 10.0, "mean_born_charges_e": {"As": 1.95, "S": -1.1, "Se": -1.09}}, "run_times": ["r²SCAN+rVV10 relaxation, perturbation theory with a field and Allen–Feldman sums in our DFT code (100 atoms): 784 s on 16 vCPUs (AMD EPYC)."]}